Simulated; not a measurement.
{"formula": "Sr5Al2As6", "space_group": "Pbam", "property": "surface energy and band edges", "of": {"face": "(1 1 0)", "terminations": ["half a plane of Sr, with Al at 0.44 Å beneath it as cut", "half a plane of Sr, with As at 0.87 Å beneath it as cut"]}, "method": {"name": "r²SCAN+rVV10 on a slab, with HSE06 for the band edges that are marked so", "program": "dft", "known_error": "In our tests on ten faces, ionisation energies were on average 0.4 eV off in HSE06 and 0.8 in r²SCAN, and up to 1.1 and 1.7 too low (MgO), and seven faces' affinities 0.3 and 0.4 eV off on average, and up to 0.9 and 1.2; the surface energy is untested."}, "notes": ["The band edges are the crystal's own, and leave out the face's states in the gap, which either side may hold.", "The cut leaves half of one plane on each side, and a face that ends in a whole plane can have very different values.", "The cut breaks 12.9 Sr–As (3.10 to 3.40 Å) and 1.3 Al–As (2.73 Å) bonds per nm², for the two new faces together.", "The slab's two sides differ, so its energy and stress are their means, and any pair of numbers is in the order of the terminations.", "The slab is bare and stoichiometric. A learned potential (PET-OMat) chose its cut and starting positions, from which r²SCAN+rVV10 relaxed it, with its middle held. A reconstruction may have been missed."], "caution": "Some of these results are doubtful; see the notes after them.", "values": {"mean_surface_energy_J_per_m2": 0.81, "ionisation_energy_eV": [3.28, 2.72], "electron_affinity_eV": [2.78, 2.22], "ionisation_energy_hse06_eV": [3.41, 2.84], "electron_affinity_hse06_eV": [2.59, 2.02], "filled_surface_states_above_valence_top_eV": 0.28, "mean_tensile_surface_stress_averaged_over_directions_N_per_m": 0.6, "outer_atoms_move_out_from_slab_middle_A": [{"Sr": -0.13}, {"Sr": -0.33}]}, "structure": {"cell": {"a": 11.975, "b": 13.699, "c": 4.267}, "sites": [["Sr", "2a", 0, 0, 0], ["Sr", "4g", 0.0879, 0.2535, 0], ["Sr", "4g", 0.1747, 0.5118, 0], ["Al", "4h", 0.1741, 0.7094, 0.5], ["As", "4g", 0.1607, 0.8096, 0], ["As", "4h", 0.0097, 0.4085, 0.5], ["As", "4h", 0.1613, 0.1005, 0.5]], "relaxed_in": "r²SCAN+rVV10", "starting_structure": "a calculated one from the Alexandria database", "slab": {"atoms": 156, "thickness_A": 27.0, "surface_cell": {"a": 8.53, "b": 18.2, "gamma": 90.0}}}, "ground_state": {"method": "r²SCAN+rVV10", "program": "dft", "energy_above_hull_meV_per_atom": 19, "magnetic_order": "none"}, "notes_on_the_results": {"notes": ["Another cut of this face gives 0.89 J/m².", "Another cut of this face, which the learned potential puts about as low or lower, wasn't calculated to the end or failed a check.", "The remaining notes are on the crystal's structure and ground state.", "In r²SCAN+rVV10, a gap as narrow as this crystal's is often half the real one, or less."]}, "run_times": {"this_property": ["The learned potential PET-OMat, first guess at the structure, which DFT may not use (26 atoms): 8 s on 4 vCPUs (AMD EPYC).", "The learned potential PET-OMat, screening and relaxations of candidate slabs, 4 runs: from 83 s (at most 128 atoms, 1 face) to 9.7 min (at most 128 atoms, 13 faces) on 16 vCPUs (AMD EPYC), summing to 19 min.", "r²SCAN+rVV10 relaxation in a fixed cell, 14 runs (cell with vacuum): from 37 s (52 atoms, 6 k-points, 6 steps) to 13 min (156 atoms, 6 k-points, 5 steps) on 16 vCPUs, summing to 45 min.", "r²SCAN+rVV10 single point, 29 runs: from 20 s (52 atoms, 6 k-points, cell with vacuum) to 16 min (156 atoms, 21 k-points, cell with vacuum) on 16 vCPUs, summing to 76 min.", "r²SCAN+rVV10 single point with band energies, 4 runs: from 8 s (26 atoms, 32 k-points, bands at 1 k-point) to 16 min (156 atoms, 15 k-points, bands at 9 k-points, cell with vacuum) on 16 vCPUs, summing to 29 min.", "r²SCAN+rVV10 single point with band energies (26 atoms, 24 k-points, bands at 1 k-point): 15 s on 4 vCPUs (AMD EPYC).", "HSE06 single point with band energies (26 atoms, 12 k-points, bands at 3 k-points): 64 s on 32 vCPUs (Intel Xeon).", "HSE06 single point, 5 runs (cell with vacuum): from 3.6 min to 16 min (both of those: 104 atoms, 2 k-points) on 16 vCPUs, summing to 35 min.", "Together these used 55 vCPU-hours.", "These runs were for 6 cuts of its faces together."]}}